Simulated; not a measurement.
{"formula": "Ba7AuBi2O2", "space_group": "I4/mmm", "property": "magnetic ground state among collinear orders", "method": {"name": "r²SCAN+rVV10", "program": "dft", "known_error": "On metals with no moment on V to Ni or in an f shell in our tests, it told rightly whether a magnet has a net moment or is an antiferromagnet in 4 of 7, gave moments to 7 of 18 that have no magnetic order, and made weak magnets' moments several times too large. Its competing phases and elements may have used any of our builds. Put on one zero, their energies agreed within 0.13 meV per atom in nine of ten, but about one magnetic run in fifty ended in another state."}, "notes": ["The moments are spins alone, and a site's is that within a sphere whose radius is about 0.4 of its atom's shortest bond.", "A label such as Ba3 counts that element's sites, in the structure's order.", "r²SCAN+rVV10 can give a metal moments that are too large, or that the real one lacks, and can choose the wrong order."], "caution": "Some of these results are doubtful; see the notes after them.", "structure": {"cell": {"a": 5.321, "c": 28.943}, "sites": [["Ba", "2a", 0, 0, 0], ["Ba", "4e", 0, 0, 0.1984], ["Ba", "8g", 0, 0.5, 0.0918], ["Au", "2b", 0, 0, 0.5], ["Bi", "4e", 0, 0, 0.3214], ["O", "4e", 0, 0, 0.0944]], "relaxed_in": "r²SCAN+rVV10", "starting_structure": "a calculated one from the Alexandria database"}, "values": {"magnetic_order": "antiferromagnetic", "kind_of_order_is_decided_in_this_method": true, "net_moment_μB_per_formula_unit": 0.0, "site_moments_μB": {"Ba3": [0.05, -0.05, 0.0], "Au": [0.35, -0.35]}, "list_of_orders": [{"order": "the ground state's order (spins opposed in half of the Au–Au pairs at 5.31 Å and half at 14.99 Å)", "energy_meV_per_magnetic_atom": -89}, {"order": "spins opposed in all of the Au–Au pairs at 5.31 Å and half at 14.99 Å", "energy_meV_per_magnetic_atom": -16.7}, {"order": "spins opposed in none of the Au–Au pairs at 5.31 Å and all at 14.99 Å (0.2 μB on Au)", "energy_meV_per_magnetic_atom": -3.5}, {"order": "parallel spins (0.2 μB on Au)", "energy_meV_per_magnetic_atom": 0}]}, "ground_state": {"method": "r²SCAN+rVV10", "program": "dft", "energy_above_hull_meV_per_atom": 48}, "notes_on_the_results": {"notes": ["By their coarse meshes of k-points, the list's energies can be several meV off.", "Spins are opposed in half of the Au–Au pairs at 5.32 Å and in all at 7.52 Å. The spins form alternating (101) layers, 5.2 Å apart.", "This is the lowest state found from five collinear starts. The list's distances and energies, per Au, are from rougher runs with fewer k-points, on the structure relaxed from parallel spins. With the two compared states relaxed and with the full k-points, this state lies 88 meV per Au below parallel spins. The list leaves out the state without moments, which lies at +116.", "Its bands and formation energy have no values with spin–orbit coupling, since the further runs for that didn't find the crystal's magnetic state again.", "The sizes of their spin moments in μB with the coupling, and in brackets without it, are: Au 0.35 (0.05).", "The ground state's bands, in r²SCAN+rVV10, touch or overlap only slightly, and that functional can close a real gap.", "The ground state leaves out spin–orbit coupling, which would change its few states at the Fermi level."]}}